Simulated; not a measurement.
{"formula": "Sr2AuIn6", "space_group": "P-3m1", "property": "plasma frequency and Fermi velocity", "method": {"name": "r²SCAN", "program": "The DFT code and BoltzTraP2 26.3.1", "known_error": "In our tests on 28 metals, its plasma frequencies missed the measured ones by 13% in the median and were mostly too high, most of all in the magnets Fe and FeSn, at 1.7 and 2.6 times the measured."}, "notes": ["BoltzTraP2 interpolated the bands from 781 irreducible k-points. The sums over the Fermi surface are at 300 K, without spin–orbit coupling. The plasma frequency is Drude's, unscreened. All electrons are taken to have one mean free path λ, which isn't calculated. Correlations that make electrons heavier are left out."], "structure": {"cell": {"a": 6.586, "c": 6.46}, "sites": [["Sr", "2d", "1/3", "2/3", 0.1452], ["Au", "1a", 0, 0, 0], ["In", "6i", 0.1732, 0.8268, 0.6784]], "relaxed_in": "r²SCAN", "starting_structure": "a calculated one from the Alexandria database"}, "values": {"plasma_frequency_eV": 4.83, "rms_fermi_velocity_1e5_m_per_s": 7.18, "resistivity_times_mean_free_path_1e-16_ohm_m2": 15.8, "lowest_plasma_frequency_eV": 4.51, "highest_plasma_frequency_eV": 4.98, "resistivity_times_mean_free_path_along_best_axis_1e-16_ohm_m2": 15.0, "resistivity_times_mean_free_path_along_worst_axis_1e-16_ohm_m2": 17.6}, "ground_state": {"method": "r²SCAN", "program": "dft", "energy_above_hull_meV_per_atom": 67, "magnetic_order": "none"}, "notes_on_the_results": {"notes": ["The plasma frequency is 4.98 eV in the ab plane and 4.51 along c, with a root mean square of 4.83. On their own k-mesh, these sums have 0.47 states per eV and atom at the Fermi level.", "The resistivity times λ is 15.0 × 10⁻¹⁶ Ω m² in the ab plane and 17.6 along c, with a harmonic mean of 15.8."]}, "run_times": {"this_property": ["r²SCAN single point with band energies (9 atoms, 180 k-points, bands at 42 k-points): 16 s on 4 vCPUs (AMD EPYC).", "r²SCAN single point with band energies, 6 runs (9 atoms, 180 k-points): from 10 s (bands at 116 k-points) to 22 s (bands at 781 k-points) on 16 vCPUs (AMD EPYC), summing to 97 s.", "BoltzTraP2, band interpolation and Boltzmann transport, 4 runs (9 atoms, 6 bands): from 7 s (42 irreducible k-points) to 14 s (781 irreducible k-points) on 4 vCPUs (AMD EPYC), summing to 38 s.", "Together these used 29 vCPU-minutes."]}}